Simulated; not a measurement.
{"material": "In₀.₂₅Al₀.₇₅P/Hg₀.₁₂₅Zn₀.₅Cd₀.₃₇₅S on Ge(110)", "family": "junctions between semiconductors of different families", "design": {"substrate": "Ge", "face": "110", "first": "In0.25Al0.75P", "second": "Hg0.125Zn0.5Cd0.375S"}, "junction": "In₀.₂₅Al₀.₇₅P/Hg₀.₁₂₅Zn₀.₅Cd₀.₃₇₅S on Ge(110)", "substrate": "Ge", "face": "110", "method": "VASP. Each layer is strained to the substrate's lattice and relaxed in r²SCAN+rVV10. Its band edges are HSE06's, plus the shift that spin–orbit coupling gives the valence edge in r²SCAN. A superlattice of the two, relaxed in r²SCAN, lines them up. An alloy's conduction edge is the centre of its lowest unfolded valley. Its valence edge comes from the centre of its cell's three top levels, split again by the standard three-band formula, with its parents' calculated splitting under this strain and the cell's own strength of spin–orbit coupling.", "check_against_measurements": {"summary": "Against 14 measured junctions between families, the barrier for holes missed by 0.38 eV on average and by up to 0.75. Ten have germanium or its tin alloy as one side, six of them from one laboratory, and all ten steps came out too large in size. Only two join a III–V to a II–VI, and both came out about 0.2 eV too small. The other two, with silicon and copper chloride, came out 0.6 eV too small, and silicon-rich layers were left out of these rules after that was seen. Ten were measured on (001), where the offset depends on the interface's make-up, and all were calculated on (110). Barriers for electrons missed by 0.34 on average, their changes were no better than predicting none, and the gaps weren't scored.", "properties": {"barrier for holes": {"bar": "missed, with values 0.38 eV off on average against a bar of 0.34, though its error in a change is 0.17 where predicting no change has 0.49", "least_change_taken_as_resolved": "0.65 eV"}}, "failed": {"barrier for electrons": "an error in a change of 0.34 eV, against a bar of 0.17 and 0.33 for predicting no change"}}, "limits": "The atoms are at rest and the interfaces abrupt. Each layer is taken as coherent and uniform, whether or not it could be grown so. This method's gaps are mostly too small, by up to about 0.3 eV in cubic III–V compounds, 0.5 in cubic II–VI ones and 0.9 in ZnO, so it can close a narrow gap that is really open. Real interfaces between families mix and dope each other, which is left out. Against the centre of the top levels in cells of 256 atoms, in r²SCAN without spin–orbit coupling, an alloy's valence edge was mostly within 0.04 eV, but up to 0.12 too low in alloys of very unlike anions, whose highest, partly localised level lay up to 0.18 above it. The small cell also mixes the valleys, so the conduction edge can lie 0.3 eV above the cell's lowest level, and is then uncertain by about 0.1.", "definition": "A barrier is the step in energy that a carrier meets in passing from the first layer into the second, as the mean of the superlattice's two interfaces. For electrons it is the second layer's conduction edge less the first's, and for holes the first layer's valence edge less the second's.", "barriers_eV": {"HSE06": {"electrons": -0.597, "holes": 0.698}, "HSE06 with spin–orbit coupling": {"electrons": -0.597, "holes": 0.699}}, "alignment_as_calculated": "of type II, with electrons in the second layer and holes in the first, whose edges lie 1.56 eV apart, though its smaller barrier is near enough to zero for the method's error to change the type", "first_layer": {"material": "In0.25Al0.75P", "cell": "one special quasirandom structure of 32 atoms", "unstrained_a_by_Vegards_law_A": 5.569, "mean_strain_in_plane_percent": 1.45, "strain_along_growth_axis_percent": -1.0, "mean_tensile_stress_in_plane_GPa": 2.7, "mean_bond_lengths_A": {"Al–P": 2.393, "In–P": 2.537}, "band_gap_eV": {"HSE06": 2.161, "HSE06 with spin–orbit coupling": 2.155}, "HSE06_valleys_above_conduction_edge_eV": {"X": [0.03, 0.01, 0.0], "Δ": [0.16, 0.15, 0.13], "L": [0.71, 0.72, 0.9, 0.91], "Γ": [0.84]}, "splitting_of_top_two_valence_bands_from_its_parents_under_this_strain_eV": 0.144, "small_cells_own_highest_level_above_the_valence_edge_eV": 0.009, "structure_before_relaxing": {"cell_A": [[7.99, 0.0, 0.0], [0.0, 11.3, 0.0], [0.0, 0.0, 7.808]], "symbols": ["In", "P", "In", "P", "Al", "P", "Al", "P", "Al", "P", "In", "P", "Al", "P", "Al", "P", "Al", "P", "In", "P", "Al", "P", "Al", "P", "Al", "P", "Al", "P", "Al", "P", "Al", "P"], "positions_A": [[0.0, 0.0, 0.976], [0.0, 1.412, 2.928], [1.998, 2.825, 2.928], [1.998, 4.238, 0.976], [0.0, 0.0, 4.88], [0.0, 1.412, 6.832], [1.998, 2.825, 6.832], [1.998, 4.238, 4.88], [0.0, 5.65, 0.976], [0.0, 7.062, 2.928], [1.998, 8.475, 2.928], [1.998, 9.888, 0.976], [0.0, 5.65, 4.88], [0.0, 7.062, 6.832], [1.998, 8.475, 6.832], [1.998, 9.888, 4.88], [3.995, 0.0, 0.976], [3.995, 1.412, 2.928], [5.993, 2.825, 2.928], [5.993, 4.238, 0.976], [3.995, 0.0, 4.88], [3.995, 1.412, 6.832], [5.993, 2.825, 6.832], [5.993, 4.238, 4.88], [3.995, 5.65, 0.976], [3.995, 7.062, 2.928], [5.993, 8.475, 2.928], [5.993, 9.888, 0.976], [3.995, 5.65, 4.88], [3.995, 7.062, 6.832], [5.993, 8.475, 6.832], [5.993, 9.888, 4.88]]}, "structure_after_relaxing": {"cell_A": [[7.99, 0.0, 0.0], [0.0, 11.3, 0.0], [0.0, 0.0, 7.797]], "symbols": ["In", "P", "In", "P", "Al", "P", "Al", "P", "Al", "P", "In", "P", "Al", "P", "Al", "P", "Al", "P", "In", "P", "Al", "P", "Al", "P", "Al", "P", "Al", "P", "Al", "P", "Al", "P"], "positions_A": [[-0.019, -0.045, 0.92], [-0.001, 1.33, 3.018], [2.018, 2.835, 2.936], [1.999, 4.337, 0.881], [-0.015, -0.026, 4.928], [-0.007, 1.534, 6.727], [2.013, 2.857, 6.808], [2.006, 4.357, 4.966], [-0.015, 5.668, 0.93], [-0.099, 6.988, 2.925], [2.012, 8.433, 2.947], [2.099, 9.87, 0.87], [-0.016, 5.672, 4.917], [0.001, 7.117, 6.822], [2.013, 8.45, 6.805], [1.994, 9.96, 4.985], [4.013, -0.037, 0.925], [3.997, 1.243, 2.921], [5.973, 2.835, 2.937], [5.992, 4.313, 0.869], [4.009, -0.033, 4.921], [4.007, 1.447, 6.822], [5.981, 2.845, 6.809], [5.983, 4.334, 4.981], [4.01, 5.665, 0.926], [4.095, 6.963, 2.932], [5.977, 8.435, 2.944], [5.891, 9.782, 0.966], [4.009, 5.664, 4.915], [3.994, 7.093, 6.807], [5.977, 8.444, 6.808], [5.993, 9.872, 4.89]]}}, "second_layer": {"material": "Hg0.125Zn0.5Cd0.375S", "cell": "one special quasirandom structure of 32 atoms", "unstrained_a_by_Vegards_law_A": 5.623, "mean_strain_in_plane_percent": 0.48, "strain_along_growth_axis_percent": -0.73, "mean_tensile_stress_in_plane_GPa": 0.7, "mean_bond_lengths_A": {"Cd–S": 2.529, "Hg–S": 2.556, "Zn–S": 2.347}, "band_gap_eV": {"HSE06": 2.263, "HSE06 with spin–orbit coupling": 2.257}, "HSE06_valleys_above_conduction_edge_eV": {"Γ": [0.0], "L": [1.6, 1.61, 1.74, 1.74], "X": [2.05, 2.06, 1.93], "Δ": [2.16, 2.16, 2.09]}, "splitting_of_top_two_valence_bands_from_its_parents_under_this_strain_eV": 0.033, "small_cells_own_highest_level_above_the_valence_edge_eV": 0.036, "structure_before_relaxing": {"cell_A": [[7.99, 0.0, 0.0], [0.0, 11.3, 0.0], [0.0, 0.0, 7.929]], "symbols": ["Hg", "S", "Zn", "S", "Zn", "S", "Cd", "S", "Cd", "S", "Cd", "S", "Hg", "S", "Cd", "S", "Zn", "S", "Zn", "S", "Zn", "S", "Zn", "S", "Cd", "S", "Zn", "S", "Zn", "S", "Cd", "S"], "positions_A": [[0.0, 0.0, 0.991], [0.0, 1.412, 2.973], [1.998, 2.825, 2.973], [1.998, 4.238, 0.991], [0.0, 0.0, 4.956], [0.0, 1.412, 6.938], [1.998, 2.825, 6.938], [1.998, 4.238, 4.956], [0.0, 5.65, 0.991], [0.0, 7.062, 2.973], [1.998, 8.475, 2.973], [1.998, 9.888, 0.991], [0.0, 5.65, 4.956], [0.0, 7.062, 6.938], [1.998, 8.475, 6.938], [1.998, 9.888, 4.956], [3.995, 0.0, 0.991], [3.995, 1.412, 2.973], [5.993, 2.825, 2.973], [5.993, 4.238, 0.991], [3.995, 0.0, 4.956], [3.995, 1.412, 6.938], [5.993, 2.825, 6.938], [5.993, 4.238, 4.956], [3.995, 5.65, 0.991], [3.995, 7.062, 2.973], [5.993, 8.475, 2.973], [5.993, 9.888, 0.991], [3.995, 5.65, 4.956], [3.995, 7.062, 6.938], [5.993, 8.475, 6.938], [5.993, 9.888, 4.956]]}, "structure_after_relaxing": {"cell_A": [[7.99, 0.0, 0.0], [0.0, 11.3, 0.0], [0.0, 0.0, 7.894]], "symbols": ["Hg", "S", "Zn", "S", "Zn", "S", "Cd", "S", "Cd", "S", "Cd", "S", "Hg", "S", "Cd", "S", "Zn", "S", "Zn", "S", "Zn", "S", "Zn", "S", "Cd", "S", "Zn", "S", "Zn", "S", "Cd", "S"], "positions_A": [[-0.055, 0.055, 1.036], [0.002, 1.565, 3.097], [2.041, 2.761, 2.991], [1.997, 4.103, 1.101], [-0.035, 0.069, 4.886], [-0.118, 1.429, 6.773], [2.048, 2.739, 6.868], [2.138, 4.223, 4.809], [-0.054, 5.57, 1.042], [-0.12, 7.219, 2.961], [2.048, 8.52, 3.008], [2.131, 10.031, 0.987], [-0.056, 5.523, 4.896], [0.004, 7.081, 6.921], [2.051, 8.54, 6.849], [1.997, 10.178, 4.924], [4.028, 0.065, 1.035], [3.996, 1.423, 2.962], [5.953, 2.748, 2.989], [5.986, 3.965, 0.983], [4.028, 0.069, 4.892], [4.124, 1.284, 6.91], [5.952, 2.735, 6.874], [5.839, 4.083, 4.932], [4.04, 5.587, 1.034], [4.132, 7.071, 3.089], [5.96, 8.546, 3.01], [5.841, 9.894, 1.107], [4.035, 5.586, 4.895], [4.005, 6.933, 6.788], [5.955, 8.555, 6.852], [5.991, 10.049, 4.806]]}}, "superlattice_before_relaxing": {"cell_A": [[7.99, 0.0, 0.0], [0.0, 11.3, 0.0], [0.0, 0.0, 31.383]], "symbols": ["In", "P", "In", "P", "Al", "P", "Al", "P", "Al", "P", "In", "P", "Al", "P", "Al", "P", "Al", "P", "In", "P", "Al", "P", "Al", "P", "Al", "P", "Al", "P", "Al", "P", "Al", "P", "In", "P", "In", "P", "Al", "P", "Al", "P", "Al", "P", "In", "P", "Al", "P", "Al", "P", "Al", "P", "In", "P", "Al", "P", "Al", "P", "Al", "P", "Al", "P", "Al", "P", "Al", "P", "Hg", "S", "Zn", "S", "Zn", "S", "Cd", "S", "Cd", "S", "Cd", "S", "Hg", "S", "Cd", "S", "Zn", "S", "Zn", "S", "Zn", "S", "Zn", "S", "Cd", "S", "Zn", "S", "Zn", "S", "Cd", "S", "Hg", "S", "Zn", "S", "Zn", "S", "Cd", "S", "Cd", "S", "Cd", "S", "Hg", "S", "Cd", "S", "Zn", "S", "Zn", "S", "Zn", "S", "Zn", "S", "Cd", "S", "Zn", "S", "Zn", "S", "Cd", "S"], "positions_A": [[7.971, 11.255, 0.92], [7.99, 1.33, 3.018], [2.018, 2.835, 2.936], [1.999, 4.337, 0.881], [7.975, 11.274, 4.928], [7.983, 1.534, 6.727], [2.013, 2.857, 6.808], [2.006, 4.357, 4.966], [7.975, 5.668, 0.93], [7.892, 6.988, 2.925], [2.012, 8.433, 2.947], [2.099, 9.87, 0.87], [7.975, 5.672, 4.917], [0.001, 7.117, 6.822], [2.013, 8.45, 6.805], [1.994, 9.96, 4.985], [4.013, 11.263, 0.925], [3.997, 1.243, 2.921], [5.973, 2.835, 2.937], [5.992, 4.313, 0.869], [4.009, 11.267, 4.921], [4.007, 1.447, 6.822], [5.981, 2.845, 6.809], [5.983, 4.334, 4.981], [4.01, 5.665, 0.926], [4.095, 6.963, 2.932], [5.977, 8.435, 2.944], [5.891, 9.782, 0.966], [4.009, 5.664, 4.915], [3.994, 7.093, 6.807], [5.977, 8.444, 6.808], [5.993, 9.872, 4.89], [7.971, 11.255, 8.717], [7.99, 1.33, 10.816], [2.018, 2.835, 10.733], [1.999, 4.337, 8.678], [7.975, 11.274, 12.726], [7.983, 1.534, 14.524], [2.013, 2.857, 14.605], [2.006, 4.357, 12.764], [7.975, 5.668, 8.727], [7.892, 6.988, 10.722], [2.012, 8.433, 10.745], [2.099, 9.87, 8.667], [7.975, 5.672, 12.715], [0.001, 7.117, 14.62], [2.013, 8.45, 14.602], [1.994, 9.96, 12.782], [4.013, 11.263, 8.722], [3.997, 1.243, 10.718], [5.973, 2.835, 10.735], [5.992, 4.313, 8.666], [4.009, 11.267, 12.718], [4.007, 1.447, 14.619], [5.981, 2.845, 14.606], [5.983, 4.334, 12.778], [4.01, 5.665, 8.724], [4.095, 6.963, 10.729], [5.977, 8.435, 10.741], [5.891, 9.782, 8.764], [4.009, 5.664, 12.712], [3.994, 7.093, 14.605], [5.977, 8.444, 14.605], [5.993, 9.872, 12.687], [7.936, 0.055, 16.631], [0.002, 1.565, 18.691], [2.041, 2.761, 18.585], [1.997, 4.103, 16.695], [7.955, 0.069, 20.481], [7.872, 1.429, 22.368], [2.048, 2.739, 22.462], [2.138, 4.223, 20.404], [7.937, 5.57, 16.637], [7.871, 7.219, 18.555], [2.048, 8.52, 18.603], [2.131, 10.031, 16.582], [7.934, 5.523, 20.491], [0.004, 7.081, 22.515], [2.051, 8.54, 22.444], [1.997, 10.178, 20.519], [4.028, 0.065, 16.629], [3.996, 1.423, 18.557], [5.953, 2.748, 18.583], [5.986, 3.965, 16.577], [4.028, 0.069, 20.487], [4.124, 1.284, 22.505], [5.952, 2.735, 22.468], [5.839, 4.083, 20.527], [4.04, 5.587, 16.629], [4.132, 7.071, 18.684], [5.96, 8.546, 18.605], [5.841, 9.894, 16.702], [4.035, 5.586, 20.49], [4.005, 6.933, 22.383], [5.955, 8.555, 22.446], [5.991, 10.049, 20.4], [7.936, 0.055, 24.525], [0.002, 1.565, 26.586], [2.041, 2.761, 26.479], [1.997, 4.103, 24.589], [7.955, 0.069, 28.375], [7.872, 1.429, 30.262], [2.048, 2.739, 30.356], [2.138, 4.223, 28.298], [7.937, 5.57, 24.531], [7.871, 7.219, 26.449], [2.048, 8.52, 26.497], [2.131, 10.031, 24.476], [7.934, 5.523, 28.385], [0.004, 7.081, 30.409], [2.051, 8.54, 30.338], [1.997, 10.178, 28.413], [4.028, 0.065, 24.523], [3.996, 1.423, 26.451], [5.953, 2.748, 26.477], [5.986, 3.965, 24.472], [4.028, 0.069, 28.381], [4.124, 1.284, 30.399], [5.952, 2.735, 30.363], [5.839, 4.083, 28.421], [4.04, 5.587, 24.523], [4.132, 7.071, 26.578], [5.96, 8.546, 26.499], [5.841, 9.894, 24.596], [4.035, 5.586, 28.384], [4.005, 6.933, 30.277], [5.955, 8.555, 30.341], [5.991, 10.049, 28.295]]}, "superlattice_after_relaxing": {"cell_A": [[7.99, 0.0, 0.0], [0.0, 11.3, 0.0], [0.0, 0.0, 31.383]], "symbols": ["In", "P", "In", "P", "Al", "P", "Al", "P", "Al", "P", "In", "P", "Al", "P", "Al", "P", "Al", "P", "In", "P", "Al", "P", "Al", "P", "Al", "P", "Al", "P", "Al", "P", "Al", "P", "In", "P", "In", "P", "Al", "P", "Al", "P", "Al", "P", "In", "P", "Al", "P", "Al", "P", "Al", "P", "In", "P", "Al", "P", "Al", "P", "Al", "P", "Al", "P", "Al", "P", "Al", "P", "Hg", "S", "Zn", "S", "Zn", "S", "Cd", "S", "Cd", "S", "Cd", "S", "Hg", "S", "Cd", "S", "Zn", "S", "Zn", "S", "Zn", "S", "Zn", "S", "Cd", "S", "Zn", "S", "Zn", "S", "Cd", "S", "Hg", "S", "Zn", "S", "Zn", "S", "Cd", "S", "Cd", "S", "Cd", "S", "Hg", "S", "Cd", "S", "Zn", "S", "Zn", "S", "Zn", "S", "Zn", "S", "Cd", "S", "Zn", "S", "Zn", "S", "Cd", "S"], "positions_A": [[7.957, 11.283, 1.014], [7.99, 1.451, 3.039], [2.022, 2.945, 3.001], [1.994, 4.456, 0.98], [7.977, 11.372, 4.942], [7.985, 1.637, 6.737], [2.014, 2.957, 6.85], [2.007, 4.468, 5.024], [7.951, 5.682, 1.005], [7.885, 7.081, 2.945], [2.015, 8.522, 2.976], [2.113, 10.002, 0.941], [7.975, 5.777, 4.945], [0.002, 7.225, 6.843], [2.015, 8.556, 6.837], [1.996, 10.056, 5.013], [4.03, 11.323, 1.006], [4.0, 1.366, 2.949], [5.973, 2.951, 2.957], [5.996, 4.33, 0.833], [4.009, 11.366, 4.939], [4.007, 1.547, 6.838], [5.98, 2.944, 6.835], [5.984, 4.441, 5.01], [4.032, 5.66, 0.961], [4.101, 7.048, 2.919], [5.974, 8.521, 3.016], [5.876, 9.881, 1.093], [4.009, 5.768, 4.924], [3.996, 7.199, 6.817], [5.977, 8.549, 6.849], [5.993, 9.975, 4.94], [7.972, 11.361, 8.727], [7.989, 1.454, 10.816], [2.021, 2.959, 10.791], [2.0, 4.438, 8.718], [7.974, 11.36, 12.689], [7.985, 1.628, 14.453], [2.04, 2.861, 14.608], [2.01, 4.471, 12.851], [7.976, 5.767, 8.734], [7.891, 7.076, 10.722], [2.013, 8.52, 10.773], [2.101, 9.974, 8.703], [7.977, 5.797, 12.731], [0.008, 7.299, 14.554], [2.019, 8.587, 14.611], [2.001, 10.08, 12.789], [4.014, 11.372, 8.741], [4.0, 1.37, 10.724], [5.974, 2.966, 10.798], [5.993, 4.411, 8.698], [4.014, 11.374, 12.699], [4.012, 1.492, 14.606], [5.961, 2.861, 14.641], [5.984, 4.452, 12.883], [4.012, 5.763, 8.727], [4.097, 7.05, 10.73], [5.977, 8.524, 10.763], [5.891, 9.889, 8.8], [4.011, 5.787, 12.731], [3.992, 7.262, 14.56], [5.977, 8.565, 14.604], [5.99, 9.985, 12.69], [7.946, 0.135, 16.384], [0.004, 1.422, 18.649], [2.037, 2.621, 18.516], [2.002, 4.002, 16.598], [7.953, -0.047, 20.449], [7.872, 1.303, 22.347], [2.043, 2.634, 22.408], [2.139, 4.098, 20.327], [7.974, 5.63, 16.435], [7.871, 7.092, 18.525], [2.041, 8.4, 18.559], [2.113, 9.883, 16.493], [7.93, 5.401, 20.453], [0.001, 6.953, 22.494], [2.047, 8.419, 22.402], [1.997, 10.056, 20.473], [4.015, 0.03, 16.464], [3.999, 1.28, 18.503], [5.96, 2.608, 18.586], [5.994, 3.977, 16.646], [4.029, -0.046, 20.452], [4.119, 1.163, 22.48], [5.952, 2.616, 22.455], [5.836, 3.956, 20.513], [4.015, 5.644, 16.486], [4.13, 6.963, 18.674], [5.963, 8.43, 18.518], [5.875, 9.791, 16.564], [4.035, 5.468, 20.464], [4.001, 6.805, 22.371], [5.952, 8.435, 22.393], [5.99, 9.926, 20.332], [7.935, -0.066, 24.512], [-0.0, 1.44, 26.581], [2.041, 2.634, 26.444], [1.994, 3.983, 24.555], [7.953, -0.013, 28.407], [7.868, 1.396, 30.287], [2.025, 2.816, 30.466], [2.144, 4.096, 28.254], [7.94, 5.475, 24.539], [7.866, 7.105, 26.486], [2.036, 8.429, 26.49], [2.129, 9.904, 24.446], [7.94, 5.371, 28.398], [-0.004, 6.931, 30.469], [2.051, 8.447, 30.392], [1.989, 10.068, 28.419], [4.028, -0.061, 24.502], [3.996, 1.289, 26.446], [5.951, 2.623, 26.442], [5.987, 3.858, 24.452], [4.024, -0.039, 28.406], [4.118, 1.265, 30.427], [5.965, 2.805, 30.43], [5.833, 3.968, 28.363], [4.035, 5.481, 24.534], [4.124, 6.974, 26.599], [5.958, 8.45, 26.503], [5.842, 9.763, 24.568], [4.031, 5.456, 28.377], [4.004, 6.789, 30.324], [5.944, 8.48, 30.413], [5.992, 9.939, 28.316]]}, "run_times": ["r²SCAN+rVV10 relaxation of a strained layer in VASP, 2 runs (32 atoms): 1,362 to 3,377 s each on 16 vCPUs (AMD EPYC, Intel Xeon).", "r²SCAN and HSE06 levels of a strained layer in VASP, 2 runs (32 atoms): 970 to 1,831 s each on 16 vCPUs (AMD EPYC).", "r²SCAN levels of a strained layer, without and with spin–orbit coupling, in VASP, 2 runs (32 atoms): 331 to 519 s each on 16 vCPUs (AMD EPYC, Intel Xeon).", "r²SCAN relaxation of the superlattice in VASP (128 atoms): 3,639 s on 60 vCPUs (Intel Xeon)."]}